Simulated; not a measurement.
{"formula": "Pd14AgBi", "space_group": "P4/mmm", "property": "electric field gradients and quadrupole couplings", "method": {"name": "r²SCAN", "program": "our DFT code", "known_error": "In our tests on 74 crystals, 83 quadrupole couplings of various elements lay typically 10% from the measured ones, and within 25% four times in five, though small ones can be far off."}, "notes": ["The gradients are for atoms at rest. Vzz is the tensor's principal value of largest size. A coupling is the size of eQVzz/h, for the isotope's tabulated quadrupole moment Q (Stone, IAEA, INDC(NDS)-0833, 2021, and for Bi arXiv:2503.19488). A site's number counts its element's sites in the structure's order. The gradients are calculated with harder PAW data than usual, which can change the gradients at elements other than Bi by about a tenth.", "Spin–orbit coupling is left out, which can move the gradients at and beside Bi. In our tests it moved some heavy elements' by next to nothing, and Bi's in Bi₂Se₃ by over half."], "caution": "Some of these results are doubtful; see the notes after them.", "values": {"sites": {"Pd1": {"Vzz_1e21_V_per_m2": -3.35, "asymmetry": 0.0, "isotope": "105Pd", "quadrupole_coupling_size_MHz": 53.5, "highest_NQR_line_MHz": 16.1}, "Pd2": {"Vzz_1e21_V_per_m2": -3.45, "asymmetry": 0.0, "isotope": "105Pd", "quadrupole_coupling_size_MHz": 55.1, "highest_NQR_line_MHz": 16.5}, "Pd3": {"Vzz_1e21_V_per_m2": 6.33, "asymmetry": 0.01, "isotope": "105Pd", "quadrupole_coupling_size_MHz": 101, "highest_NQR_line_MHz": 30.3}, "Pd4": {"Vzz_1e21_V_per_m2": 0.25, "asymmetry": 0.34, "isotope": "105Pd", "quadrupole_coupling_size_MHz": 3.95, "highest_NQR_line_MHz": 1.16}, "Pd5": {"Vzz_1e21_V_per_m2": 2.3, "asymmetry": 0.54, "isotope": "105Pd", "quadrupole_coupling_size_MHz": 36.6, "highest_NQR_line_MHz": 10.5}, "Ag": {"Vzz_1e21_V_per_m2": -0.37, "asymmetry": 0.0}, "Bi": {"Vzz_1e21_V_per_m2": -2.96, "asymmetry": 0.0, "Vzz_axis": "along c", "isotope": "209Bi", "quadrupole_coupling_size_MHz": 30.2, "highest_NQR_line_MHz": 5.03}}}, "structure": {"cell": {"a": 5.609, "c": 7.916}, "sites": [["Pd", "1a", 0, 0, 0], ["Pd", "1c", 0.5, 0.5, 0], ["Pd", "2e", 0, 0.5, 0.5], ["Pd", "2f", 0, 0.5, 0], ["Pd", "8r", 0.2485, 0.2485, 0.2447], ["Ag", "1b", 0, 0, 0.5], ["Bi", "1d", 0.5, 0.5, 0.5]], "relaxed_in": "r²SCAN", "starting_structure": "a calculated one from the Alexandria database"}, "ground_state": {"method": "r²SCAN", "program": "our DFT code", "energy_above_hull_meV_per_atom": 9, "magnetic_order": "none"}, "notes_on_the_results": {"notes": ["By Löwdin's projections, Bi's p orbital along the axis of Vzz holds 1.01 electrons, and the two across it 1.00 each on average. These counts move charge from anions to cations, so they compare only between sites with like neighbours, and to about 0.03 electron. In our tests an imbalance of under 0.2 electron followed the gradient poorly.", "The gradient at Pd1, Pd2, Pd3, Pd4 and Pd5 is what is left of large parts that cancel. In our repeats of gradients over 0.3 × 10²¹ V/m² that passed our other checks, our DFT code's and VASP's sizes differed by over a quarter at 3 of 36 sites of Pd and 12 of 55 of Pt.", "At Pd1, Pd2, Pd3, Pd4, Pd5 and Ag, a coarser mesh of k-points may change the gradient by up to a quarter, or by 0.04 × 10²¹ V/m² where it is small."]}, "run_times": {"this_property": ["Our DFT code, r²SCAN single point with electric field gradients (16 atoms, 768 k-points, 800 eV cutoff): 2.0 min on 16 vCPUs (Intel Xeon).", "Our DFT code, r²SCAN single point with electric field gradients (16 atoms, 392 k-points, 800 eV cutoff): 74 s on 4 vCPUs (AMD EPYC).", "Our DFT code, r²SCAN single point (16 atoms, 864 k-points): 65 s on 16 vCPUs (Intel Xeon).", "Together these used 55 vCPU-minutes."]}}